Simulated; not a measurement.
{"title": "SiHCl* → SiH* + Cl*, bridging the two atoms of one dimer (Ge and Ge) on Si(001)-2×1, with its top layer of Ge", "sort": "decomposition of an adsorbed fragment", "process": "epitaxy on Si from the vapour, or its doping, pretreatment or contamination", "equation": "SiHCl* → SiH* + Cl*", "surface": "Si(001)-2×1, with its top layer of Ge: rows of dimers, eight to a cell. It is clean but for the reacting site. The site is the two atoms of one dimer (Ge and Ge), which the group bridges. In the equation, * marks a group on the surface.", "series": [{"series": "decomposition of an adsorbed fragment, as the reaction changes (crystal: Si; face: (001)-2×1; cover of the other sites: none; top layers: with its top layer of Ge; bridging the two atoms of one dimer (Ge and Ge))", "what_changes": "the reaction", "here": "SiHCl* → SiH* + Cl*"}, {"series": "decomposition of an adsorbed fragment, as the top layers change (reaction: SiHCl* → SiH* + Cl*; crystal: Si; face: (001)-2×1; cover of the other sites: none; site: the two atoms of one dimer, bridged)", "what_changes": "the top layers", "here": "with its top layer of Ge, bridging the two atoms of one dimer (Ge and Ge)"}, {"series": "decomposition of an adsorbed fragment, as the site changes (reaction: SiHCl* → SiH* + Cl*; crystal: Si; face: (001)-2×1; cover of the other sites: none; top layers: with its top layer of Ge)", "what_changes": "the site", "here": "bridging the two atoms of one dimer (Ge and Ge)"}], "method": {"slab": "The slab has 7 atomic layers, and was built at the bulk's r²SCAN+rVV10 lattice constants. Its lowest two layers are held, as is the underside's ending of H. The top's reconstruction and cover were chosen, and weren't tested against others. For this record DFT relaxed all but the 64 held atoms of the slab's 147 (Ge₁₆Si₉₇H₃₃Cl), in a periodic cell of 15.37 by 15.37 Å at 90° (2.36 nm²) that is 25 Å high. Any DFT that went into making the slab beforehand, as for its lattice constants, was done in our DFT code, another plane-wave PAW code.", "dft": "Plane-wave PAW DFT in VASP 6.6.1, with a cutoff of 500 eV, the single k-point (0.25, 0.25), Gaussian smearing of 0.02 eV and a dipole correction. The PAW datasets are VASP's Cl_h, Ge_d, H_GW and Si, whose projectors are applied in real space on slabs. Structures were converged on r²SCAN+rVV10's own forces, to 0.03 eV/Å unless a doubt says otherwise, by our optimiser, in which a learned potential only chooses the next point. Each energy is then a single point from a fresh start, with its total moment held at a whole number. Where a closed shell on a slab had orbitals that polarise easily, or a narrow gap, a start with opposed moments was tried too, and a triplet if that won, if the gap was narrow or, in r²SCAN+rVV10, if one atom had filled and empty levels close together. A molecule with a small gap was tried at other total moments. Other methods began from r²SCAN+rVV10's moments, and on a slab kept an open shell's total. The lowest state is given, and that search can miss a lower one. The values in HSE06-D3(BJ), rev-vdW-DF2 and RPBE are such single points on r²SCAN+rVV10's structures, and not those methods' own minima or saddles. RPBE has no dispersion term, so can put a state that dispersion binds, as it does a large adsorbed molecule, far too high. Short launches in RPBE start each run, seed its spins, and print the charges of r²SCAN+rVV10's orbitals, which they then hold still. Their energies and forces, of which VASP can warn, aren't used.", "search": "Paths were searched with the potential PET-MAD (PET-MAD-S 1.6, learned from r²SCAN without spin), with D3(BJ) added. From 4 choices of reacting atoms it relaxed 112 poses with the bonds half made, tried to climb from 17 of them to saddles, and drove the bonds from 10 other starts, and found 7 paths, repeats included. One of the lowest paths was then tried in DFT. Each saddle has a negative curvature in DFT, and was followed down on both sides. A lower path, or another reaction altogether, may exist.", "zero_point_terms": "They are harmonic, from the vibrations of 9 atoms at and around the reacting bonds, with all the others held. Each is for r²SCAN+rVV10's own states, and needn't suit a method whose value is between others. DFT's are from central differences of 0.03 Å, which soften the turning of an X–H, so that a free H₂'s or HF's reads up to about 200i cm⁻¹. "}, "known_errors": ["This sort of step missed our check against measurements. Against a barrier that we estimated from the measured lifetime of SiH₃ on Si(001) and an assumed prefactor, with zero-point terms added and the lowest of our mechanisms, r²SCAN+rVV10 was 0.34 eV too low (36% of its size). On the same structures the error was 0.34 eV (37%) in HSE06-D3(BJ), 0.53 eV (56%) in rev-vdW-DF2, 0.40 eV (43%) in RPBE. These checks, and any counts of repeated searches, are from calculations in our DFT code, another code. On our DFT code's structures for 81 cases, VASP's barriers and energies differed from that code's by a mean 0.016 eV in r²SCAN+rVV10 (1.4% of their mean size), by 0.009 eV or less in HSE06-D3(BJ) and RPBE (under 1%), and by 0.031 eV in rev-vdW-DF2 (3%). In the 38 quickest of 64 cases that were repeated whole, r²SCAN+rVV10's values differed by a median 0.013 eV (1%). But three of those searches ended with another path or site, and had values up to fourfold, or 1.5 eV, apart.", "In 94 random steps of this kind, a second search with two to four times the tries found a path more than 0.1 eV lower, or one with no barrier, in 6, where barriers averaged 1.0 eV. Six slower ones hadn't ended, and neither search can find a mechanism that wasn't among its routes.", "In our DFT code, a finer k-mesh moved barriers and reaction energies by under 0.01 eV on average (under 1%), and by 0.17 eV at most.", "Energies are electronic ones, extrapolated to no smearing, with no zero-point, thermal or entropy terms and no spin–orbit coupling. They hold for this slab and coverage, and the slab's size wasn't varied for this case."], "doubts": ["Some of these results are doubtful; see the notes after them."], "reacting_bonds": {"site_and_mechanism": "the group's Cl moves to a surface Ge atom that is two bonds from its site", "bonds_to_form": ["Cl146–Ge15"], "bonds_to_break": ["Si145–Cl146"]}, "outcome": "Three saddles were found on the path.", "values": [{"quantity": "barrier, with further reactions", "definition": "The energy of saddle 1 less that of the surface before the step. It's the path's largest rise from a minimum to a later saddle. It isn't that of the equation as written, since other bonds have changed too (in saddle 1, Ge11–Ge12 parted).", "eV": {"r²SCAN+rVV10": 1.25, "HSE06-D3(BJ)": 1.14, "rev-vdW-DF2": 0.97, "RPBE": 1.18}, "agreement": "The slab's 3 methods with dispersion span 0.28 eV, or 22% of r²SCAN+rVV10's value.", "zero_point_term_to_add_eV": {"r²SCAN+rVV10": -0.03}}, {"quantity": "reverse barrier, with further reactions", "definition": "The energy of saddle 1 less that of the path's end. It's the largest such rise on the way back from the path's end. It isn't that of the equation as written, since other bonds have changed too (in saddle 1, Ge11–Ge12 parted).", "eV": {"r²SCAN+rVV10": 0.71, "HSE06-D3(BJ)": 0.61, "rev-vdW-DF2": 0.56, "RPBE": 0.63}, "agreement": "The slab's 3 methods with dispersion span 0.15 eV, or 21% of r²SCAN+rVV10's value.", "zero_point_term_to_add_eV": {"r²SCAN+rVV10": -0.01}}, {"quantity": "reaction energy", "definition": "The energy of the path's end less that of the surface before the step. It's negative where the step releases energy. The product is the minimum in which this path ends, and may not be the lowest.", "eV": {"r²SCAN+rVV10": 0.55, "HSE06-D3(BJ)": 0.52, "rev-vdW-DF2": 0.41, "RPBE": 0.54}, "agreement": "The slab's 3 methods with dispersion agree on the sign, and span 0.14 eV, or 25% of r²SCAN+rVV10's value. RPBE, without dispersion, has the same sign as r²SCAN+rVV10.", "zero_point_term_to_add_eV": {"r²SCAN+rVV10": -0.02}}], "notes": ["A separate search over sites and conformers found no product of this equation alone that lies more than 0.05 eV below this path's.", "No rate is given, since the barrier or the vibrations that were calculated don't support one.", "HSE06-D3(BJ)'s exact exchange is on VASP's coarser grid (PRECFOCK = Fast). "], "states": {"about": "All of these are r²SCAN+rVV10's, unless a key names another method. An atom's number is its place in the cell, and a bonded neighbour is any atom within about 1.3 times the sum of the covalent radii, which at a saddle can be a mere contact. Energies count from the surface before the step, with any arriving gas far away. An imaginary wavenumber is from DFT's curvature along a direction that the optimiser's model gave, so its size is roughly a lower limit. Stiff vibrations are the harmonic ones above 1300 cm⁻¹, of the atoms around the reacting bonds alone. A slab's gap and edges are those of the whole thin slab at its k-points, surface states and underside included, so they aren't the material's own. Those points omit Γ, so they can overstate even the slab's gap, and serve only to compare states. The dipole is the whole cell's, and is positive where its positive end is on top. Bader's charges are left out where their basins were doubtful, and on a slab with covalent bonds between like atoms, where their signs can mislead. Hirshfeld's are on another scale, and are usually several times smaller. ", "in_order": [{"state": "the surface before the step", "is": "a minimum", "energy_eV": 0.0, "lengths_Å": {"Cl146–Ge15": 4.33, "Si145–Cl146": 2.05}, "stiff_vibrations_per_cm": [2201], "bonded_neighbours_Å": {"Ge15": "Si31 2.37, Si27 2.37, Ge16 2.51", "Si145": "H147 1.48, Cl146 2.05, Ge12 2.32, Ge11 2.35", "Cl146": "Si145 2.05"}, "hirshfeld_charges_e": {"Ge15": 0.11, "Si145": 0.19, "Cl146": -0.09}, "gap_eV": {"r²SCAN+rVV10": 0.74, "HSE06-D3(BJ)": 1.07}, "band_edges_from_the_vacuum_eV": {"r²SCAN+rVV10": {"highest_filled": -5.19, "lowest_empty": -4.45}, "HSE06-D3(BJ)": {"highest_filled": -5.27, "lowest_empty": -4.2}}, "dipole_e_Å": -0.06}, {"state": "the path's start", "is": "a minimum", "energy_eV": 0.0, "lengths_Å": {"Cl146–Ge15": 4.38, "Si145–Cl146": 2.05}}, {"state": "saddle 1", "is": "a saddle", "energy_eV": 1.25, "lengths_Å": {"Cl146–Ge15": 2.29, "Si145–Cl146": 3.01}, "angles_deg": {"Si145–Cl146–Ge15": 86}, "stiff_vibrations_per_cm": [2170], "bonded_neighbours_Å": {"Ge15": "Cl146 2.29, Si27 2.41, Si31 2.43, Ge16 2.55", "Si145": "H147 1.49, Ge11 2.34, Ge12 2.39", "Cl146": "Ge15 2.29"}, "hirshfeld_charges_e": {"Ge15": 0.08, "Si145": 0.21, "Cl146": -0.14}, "gap_eV": {"r²SCAN+rVV10": 0.75, "HSE06-D3(BJ)": 1.09}, "dipole_e_Å": -0.14, "other_bonds_since_the_reactants": "Ge11–Ge12 parted"}, {"state": "intermediate 1", "is": "a minimum", "energy_eV": 0.87, "lengths_Å": {"Cl146–Ge15": 2.21, "Si145–Cl146": 3.89}, "other_bonds_since_the_reactants": "Si27–Si145 formed, and Ge11–Ge12 parted"}, {"state": "saddle 2", "is": "a saddle", "energy_eV": 1.17, "lengths_Å": {"Cl146–Ge15": 2.22, "Si145–Cl146": 4.2}, "angles_deg": {"Si145–Cl146–Ge15": 70}, "stiff_vibrations_per_cm": [2118], "bonded_neighbours_Å": {"Ge15": "Cl146 2.22, Si31 2.41, Si27 2.41, Ge16 2.59", "Si145": "H147 1.50, Ge11 2.32, Ge12 2.35", "Cl146": "Ge15 2.22"}, "hirshfeld_charges_e": {"Ge15": 0.07, "Si145": 0.2, "Cl146": -0.19}, "gap_eV": {"r²SCAN+rVV10": 0.81, "HSE06-D3(BJ)": 1.14}, "dipole_e_Å": -0.22, "other_bonds_since_the_reactants": "Ge11–Ge12 parted"}, {"state": "intermediate 2", "is": "a minimum", "energy_eV": 0.86, "lengths_Å": {"Cl146–Ge15": 2.22, "Si145–Cl146": 4.72}, "other_bonds_since_the_reactants": "Si23–Si145 formed, and Ge11–Ge12 parted"}, {"state": "saddle 3", "is": "a saddle", "energy_eV": 1.08, "lengths_Å": {"Cl146–Ge15": 2.21, "Si145–Cl146": 4.83}, "angles_deg": {"Si145–Cl146–Ge15": 71}, "stiff_vibrations_per_cm": [2176], "bonded_neighbours_Å": {"Ge15": "Cl146 2.21, Si27 2.40, Si31 2.41, Ge16 2.58", "Si145": "H147 1.49, Ge11 2.30, Ge12 2.31", "Cl146": "Ge15 2.21"}, "hirshfeld_charges_e": {"Ge15": 0.08, "Si145": 0.17, "Cl146": -0.19}, "gap_eV": {"r²SCAN+rVV10": 0.47, "HSE06-D3(BJ)": 0.76}, "dipole_e_Å": -0.19, "other_bonds_since_the_reactants": "Ge11–Ge12 parted"}, {"state": "the path's end", "is": "a minimum", "energy_eV": 0.55, "lengths_Å": {"Cl146–Ge15": 2.21, "Si145–Cl146": 4.66}, "stiff_vibrations_per_cm": [2052], "bonded_neighbours_Å": {"Ge15": "Cl146 2.21, Si27 2.39, Si31 2.40, Ge16 2.57", "Si145": "H147 1.51, Ge11 2.32, Ge12 2.36", "Cl146": "Ge15 2.21"}, "hirshfeld_charges_e": {"Ge15": 0.08, "Si145": 0.06, "Cl146": -0.18}, "gap_eV": {"r²SCAN+rVV10": 0.64, "HSE06-D3(BJ)": 0.93}, "dipole_e_Å": -0.29}]}, "structures": {"about": "Positions in Å of the reacting groups and the atoms that hold them, with the vacuum along +z. The slab is periodic in its plane, so two bonded atoms may be printed a cell apart. The minima and saddles are r²SCAN+rVV10's.", "the path's start": "Ge11 8.23 7.67 15.02; Ge12 11.01 7.69 14.91; Ge15 8.70 11.57 14.67; Ge16 11.10 11.54 15.43; Si27 7.78 9.60 13.74; Si31 7.78 13.57 13.79; Si145 9.71 7.56 16.83; Cl146 9.61 9.11 18.17; H147 9.65 6.26 17.54", "saddle 1": "Ge11 7.04 7.70 15.29; Ge12 11.04 7.79 14.77; Ge15 8.56 11.45 14.91; Ge16 11.07 11.55 15.37; Si27 7.74 9.52 13.73; Si31 7.77 13.51 13.88; Si145 9.16 8.08 16.20; Cl146 7.99 10.73 17.01; H147 9.55 8.18 17.63", "saddle 2": "Ge11 6.99 7.73 15.36; Ge12 11.11 7.72 14.64; Ge15 8.43 11.51 14.95; Ge16 10.97 11.54 15.43; Si27 7.72 9.52 13.78; Si31 7.78 13.53 13.81; Si145 9.22 7.70 16.03; Cl146 7.44 11.40 16.93; H147 9.68 7.65 17.46", "saddle 3": "Ge11 7.37 7.76 15.23; Ge12 11.29 7.72 14.85; Ge15 8.46 11.54 14.97; Ge16 10.99 11.56 15.45; Si27 7.74 9.61 13.74; Si31 7.79 13.53 13.80; Si145 9.42 7.16 16.09; Cl146 7.39 11.46 16.91; H147 9.53 6.02 17.04", "the path's end": "Ge11 8.21 7.71 14.94; Ge12 11.08 7.68 14.81; Ge15 8.48 11.57 14.98; Ge16 11.01 11.50 15.44; Si27 7.76 9.68 13.71; Si31 7.79 13.53 13.79; Si145 9.69 7.46 16.71; Cl146 7.37 11.50 16.89; H147 9.61 5.96 16.80"}, "notes_on_the_results": {"doubts": ["By saddle 1, Ge11–Ge12 parted too. The equation doesn't show that, and the energies include it."]}, "run_times": ["relaxations with the learned potential PET-MAD and D3(BJ) (147 atoms): 56 s on 8 vCPUs (AMD EPYC).", "r²SCAN+rVV10 relaxation in VASP, with the learned potential PET-MAD choosing the steps, 9 runs (147 to 149 atoms): 1,297 to 5,828 s each on 32 vCPUs (AMD EPYC, Intel Xeon).", "r²SCAN+rVV10 single point in VASP, after a rough start in RPBE, 14 runs (147 atoms): 1,569 to 7,136 s each on 32 vCPUs (AMD EPYC, Intel Xeon).", "search for the step's paths with the learned potential PET-MAD and D3(BJ) (147 atoms): 3,895 s on 16 vCPUs (AMD EPYC).", "r²SCAN+rVV10 search for saddles and their ends in VASP, with the learned potential PET-MAD choosing the steps (147 atoms): 42,637 s on 32 vCPUs (Intel Xeon).", "rev-vdW-DF2 single point in VASP, after a rough start in RPBE, 5 runs (147 atoms): 749 to 1,369 s each on 16 vCPUs (AMD EPYC).", "RPBE single point in VASP, after a rough start in RPBE, 5 runs (147 atoms): 277 to 935 s each on 16 vCPUs (AMD EPYC).", "HSE06-D3(BJ) single point in VASP, after a rough start in RPBE, 5 runs (147 atoms): 1,561 to 8,472 s each on 32 vCPUs (AMD EPYC, Intel Xeon).", "r²SCAN+rVV10 force constants by finite differences in VASP, 5 runs (147 atoms): 9,708 to 28,308 s each on 32 vCPUs (AMD EPYC, Intel Xeon).", "search for the lowest product with the learned potential PET-MAD and D3(BJ) (147 atoms): 499 s on 16 vCPUs (AMD EPYC)."]}